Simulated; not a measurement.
{"formula": "BaCaCdBr6", "space_group": "P-31c", "property": "refractive index and optical absorption", "method": {"name": "r²SCAN+rVV10 by independent particles, moved to HSE06's gap, without excitons, local fields, phonons or spin–orbit coupling", "program": "dft", "known_error": "In our tests on 54 crystals with direct gaps over 1.2 eV, it missed the refractive index measured below the gap by 3% on average, while Abbe numbers were about a quarter too high, and absorption near the edge was often only half the measured."}, "notes": ["The onsets rest on HSE06's gap, which is too narrow in such halides, and leave out excitons, which lower a real edge and so take back part of that error. In our tests on five, that gap lay from 1.5 eV under the measured edge of absorption to 0.3 above it.", "The remaining notes are on the crystal's structure and ground state.", "The gap of a halide in r²SCAN+rVV10 is typically 25 to 35% too narrow, by our tests."], "caution": "Some of these results are doubtful; see the notes after them.", "values": {"refractive_index_at_long_wavelengths": 1.81, "electronic_permittivity": 3.26, "refractive_index_at_589_nm": 1.84, "refractive_index_at_589_nm_by_polarisation": {"across c": 1.85, "along c": 1.84}, "birefringence_at_long_wavelengths": 0.01, "birefringence_at_589_nm": 0.011, "abbe_number": 30, "onset_of_direct_absorption_at_1_per_μm_eV": 4.91, "onset_above_band_gap_eV": 0.05, "onset_of_direct_absorption_at_10_per_μm_eV": 5.21, "direct_absorption_at_589_nm_per_μm": 0, "efficiency_of_an_ideal_solar_cell_0.5_μm_thick_by_direct_absorption_percent": 0.0}, "structure": {"cell": {"a": 7.269, "c": 13.702}, "sites": [["Ba", "2b", 0, 0, 0], ["Ca", "2c", "1/3", "2/3", 0.25], ["Cd", "2d", "2/3", "1/3", 0.25], ["Br", "12i", 0.0106, 0.3706, 0.6317]], "relaxed_in": "r²SCAN+rVV10", "starting_structure": "a calculated one from the Alexandria database"}, "ground_state": {"method": "r²SCAN+rVV10", "program": "dft", "energy_above_hull_meV_per_atom": 54, "magnetic_order": "none"}, "notes_on_the_results": {"notes": ["Every transition is moved up by 0.65 eV, which makes the least direct gap 4.87 eV, as in HSE06. That is also its band gap.", "The transition across r²SCAN+rVV10's least direct gap, at Γ, is allowed: its Kane energy 2|p|²/m is 2.31 eV, as a mean over polarisations (1.4 across c and 4.1 along c). That is summed over the 3 transitions within about 0.03 eV of the lowest.", "The polarisations' onsets lie close together: their spread, from where one reaches 1 per μm to where all do, is 0.03 eV.", "Up to 12 eV, the mean ε₂, smoothed by 0.1 eV, has peaks of 1.9 at 5.7 eV and 5.9 at 7.2 eV.", "Spin–orbit coupling, which is left out, narrows the least direct gap by 0.15 eV, and may move the onsets by as much."]}, "run_times": {"this_property": ["HSE06 single point with band energies (18 atoms, 12 k-points, bands at 3 k-points): 41 s on 16 vCPUs (Intel Xeon).", "r²SCAN+rVV10 single point with independent-particle optics (18 atoms, 32 k-points, 209 bands, k·p interpolation between the k-points): 2.3 min on 4 vCPUs (Intel Xeon).", "r²SCAN+rVV10 single point with independent-particle optics (18 atoms, 32 k-points, 1 k-point for the optics, 70 empty bands): 52 s on 4 vCPUs (Intel Xeon).", "Together these used 24 vCPU-minutes."]}}